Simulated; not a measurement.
{"formula": "Pt(NH3)4Cl2·4NH3", "space_group": "P2_1/c", "property": "effective masses", "method": {"name": "r²SCAN+rVV10 without spin–orbit coupling or phonons, as the bare bands' conductivity masses, averaged over each edge's carriers at 300 K", "program": "The DFT code and BoltzTraP2 26.3.1"}, "notes": ["A carrier's mass is the harmonic mean over directions.", "The distance to the next band is the least at one k-point, among the states within 0.1 eV of the edge.", "A density-of-states mass gives the effective density of states at 300 K, and can lie under the conductivity mass where a band isn't parabolic.", "Spin–orbit coupling on its heavy atoms can change the masses markedly.", "Values are capped at 50 mₑ. A heavier mass is only rough, and the interpolation's noise can make it far too light.", "The remaining notes are on the crystal's structure and ground state.", "In a crystal of molecules, the gap in r²SCAN+rVV10 was typically 35 to 45% narrower than by G₀W₀ in our tests.", "With spin–orbit coupling a gap in r²SCAN+rVV10 is usually too narrow, so it needn't be nearer the real one than the gap without."], "caution": "Some of these results are doubtful; see the notes after them.", "values": {"electron_mass_mₑ": 0.55, "electron_masses_by_direction_mₑ": {"at 7° from the normal to the ab plane": 0.5, "along b": 0.56, "at 7° from a": 0.6}, "electron_density_of_states_mass_mₑ": 0.54, "effective_density_of_conduction_states_at_300_K_per_cm3": 1e+19, "conduction_bottom_at": "Γ", "distance_to_the_next_conduction_band_eV": 0.27, "hole_mass_mₑ": "over 50", "hole_masses_by_direction_mₑ": {"at 4° from the normal to the bc plane": 38, "along b": "over 50", "at 4° from c": "over 50"}, "hole_density_of_states_mass_mₑ": 21, "effective_density_of_valence_states_at_300_K_per_cm3": 2.5e+21, "valence_top_at": "Γ", "distance_to_the_next_valence_band_eV": 0.0}, "structure": {"cell": {"a": 7.603, "b": 10.029, "c": 10.464, "beta": 126.28}, "sites": [["Pt", "2a", 0, 0, 0], ["N", "4e", 0.0952, 0.1642, 0.9378], ["N", "4e", 0.1845, 0.5768, 0.9597], ["N", "4e", 0.2639, 0.0189, 0.2321], ["N", "4e", 0.2889, 0.678, 0.3072], ["H", "4e", 0.0365, 0.7192, 0.6534], ["H", "4e", 0.027, 0.6085, 0.8987], ["H", "4e", 0.1856, 0.2275, 0.0323], ["H", "4e", 0.1898, 0.1395, 0.9016], ["H", "4e", 0.205, 0.5035, 0.0347], ["H", "4e", 0.2372, 0.5185, 0.812], ["H", "4e", 0.2791, 0.6546, 0.0287], ["H", "4e", 0.2885, 0.5804, 0.2805], ["H", "4e", 0.3087, 0.1167, 0.2612], ["H", "4e", 0.3483, 0.678, 0.4236], ["H", "4e", 0.3922, 0.5316, 0.7474], ["H", "4e", 0.4044, 0.7232, 0.3018], ["Cl", "4e", 0.3733, 0.1588, 0.7733]], "relaxed_in": "r²SCAN+rVV10", "starting_structure": "a measured one from the Crystallography Open Database"}, "ground_state": {"method": "r²SCAN+rVV10", "program": "dft", "energy_above_hull_meV_per_atom": 0, "magnetic_order": "none"}, "notes_on_the_results": {"notes": ["Holes, whose edge lies at Γ: 38.2 mₑ at 4° from the normal to the bc plane, 67 along b and 510 at 4° from c, with a harmonic mean of 69. Their density-of-states mass, with all bands and valleys, is 21.4 mₑ. At the edge's own wavevector, the next band lies 0.04 eV lower. Among the states within 0.1 eV of the edge, that vertical distance falls to zero.", "A check of the slopes at some points suggests that the interpolation makes the holes about 7% too light."], "on_the_method": {"known_error": "We have no test on crystals of molecules or on bands as narrow as its holes', whose masses depend strongly on the functional, and whose real carriers often hop as small polarons."}}, "run_times": {"this_property": ["r²SCAN+rVV10 single point with band energies, 5 runs (70 atoms, 16 k-points): from 18 s (bands at 32 k-points) to 1.7 min (bands at 320 k-points) on 16 vCPUs (Intel Xeon), summing to 4.7 min.", "BoltzTraP2, band interpolation and Boltzmann transport (70 atoms, 11 bands, 253 irreducible k-points): 4 s on 4 vCPUs (AMD EPYC).", "Together these used 76 vCPU-minutes."]}}